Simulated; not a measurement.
{"series": "The (11-26)[1-100] symmetric tilt boundary in hcp crystals", "what_changes": "the crystal", "about": "These values are gathered from the members' own records, and the series may have further members that aren't given here. A pair of members is compared in the methods that have both. The methods disagree on it if two put it in opposite orders, each by more than any stated margin, and it's otherwise too close to tell if one is within that margin. Signs are counted likewise. A percentage is null where the mean size is within the margin. Agreement between methods doesn't show that they're right.", "quantities": [{"quantity": "the boundary's energy, in J/m²", "methods_and_checks": [{"for": ["Co"], "about": "DFT at 0 K in the DFT code, on the lowest form that a search with potentials found, but for any that was set aside. The parted faces keep the boundary's repeat, with no larger reconstruction, and may keep part of the boundary. This sort missed its lab check, of clean boundaries in metals. The median of three of our higher-energy boundaries stood for a polycrystal. The energies were measured hot, and ours are at 0 K. Works of separation are unchecked."}, {"for": ["Hf", "Os", "Re", "Ru", "Ti", "Zr"], "about": "DFT at 0 K in the DFT code, on the lowest form that a search with potentials found, but for any that was set aside. r²SCAN relaxed it, and PBEsol and RPBE are single points, scaled to their own bulk volumes. The parted faces keep the boundary's repeat, with no larger reconstruction, and may keep part of the boundary. This sort missed its lab check, of clean boundaries in metals. The median of three of our higher-energy boundaries stood for a polycrystal. The energies were measured hot, and ours are at 0 K. Works of separation are unchecked."}], "members": [{"member": "Co"}, {"member": "Hf", "note": "Few or none of the search's random starts led straight to this form, so a lower one may well exist.", "r²SCAN": 0.883, "PBEsol": 0.81, "RPBE": 0.796}, {"member": "Os", "r²SCAN": 2.413, "PBEsol": 2.503, "RPBE": 2.203}, {"member": "Re", "r²SCAN": 1.586, "PBEsol": 1.718, "RPBE": 1.519}, {"member": "Ru", "r²SCAN": 1.918, "PBEsol": 2.03, "RPBE": 1.737}, {"member": "Ti", "note": "In our r²SCAN single points the ω phase lies about 15 meV an atom below hcp, so an ω-like core would be favoured. Few or none of the search's random starts led straight to this form, so a lower one may well exist. The grains are distorted even in their middles (an atom's neighbours lie up to 0.14 Å from their places), so the two boundaries interact. ", "r²SCAN": 0.76, "PBEsol": 0.7, "RPBE": 0.693}, {"member": "Zr", "note": "In our r²SCAN single points the ω phase lies about 15 meV an atom below hcp, so an ω-like core would be favoured. Few or none of the search's random starts led straight to this form, so a lower one may well exist. With all its atoms free, the cleaved cell's thin grains or its second boundary changed, and r²SCAN's work of separation was 2.60 J/m². So the half of it around that boundary was held, which can leave the work a few per cent high. The grains are distorted even in their middles (an atom's neighbours lie up to 0.21 Å from their places), so the two boundaries interact. ", "r²SCAN": 0.625, "PBEsol": 0.583, "RPBE": 0.586}]}, {"quantity": "the work of separation, in J/m²", "methods_and_checks": [{"for": ["Co"], "about": "DFT at 0 K in the DFT code, on the lowest form that a search with potentials found, but for any that was set aside. The parted faces keep the boundary's repeat, with no larger reconstruction, and may keep part of the boundary. This sort missed its lab check, of clean boundaries in metals. The median of three of our higher-energy boundaries stood for a polycrystal. The energies were measured hot, and ours are at 0 K. Works of separation are unchecked."}, {"for": ["Hf", "Os", "Re", "Ru", "Ti", "Zr"], "about": "DFT at 0 K in the DFT code, on the lowest form that a search with potentials found, but for any that was set aside. r²SCAN relaxed it, and PBEsol and RPBE are single points, scaled to their own bulk volumes. The parted faces keep the boundary's repeat, with no larger reconstruction, and may keep part of the boundary. This sort missed its lab check, of clean boundaries in metals. The median of three of our higher-energy boundaries stood for a polycrystal. The energies were measured hot, and ours are at 0 K. Works of separation are unchecked."}], "members": [{"member": "Co"}, {"member": "Hf", "note": "Few or none of the search's random starts led straight to this form, so a lower one may well exist.", "r²SCAN": 3.47, "PBEsol": 3.52, "RPBE": 2.9}, {"member": "Os", "r²SCAN": 5.64, "PBEsol": 5.98, "RPBE": 4.83}, {"member": "Re", "r²SCAN": 5.56, "PBEsol": 5.92, "RPBE": 4.84}, {"member": "Ru", "r²SCAN": 4.88, "PBEsol": 5.27, "RPBE": 4.08}, {"member": "Ti", "note": "In our r²SCAN single points the ω phase lies about 15 meV an atom below hcp, so an ω-like core would be favoured. Few or none of the search's random starts led straight to this form, so a lower one may well exist. The grains are distorted even in their middles (an atom's neighbours lie up to 0.14 Å from their places), so the two boundaries interact. ", "r²SCAN": 3.55, "PBEsol": 3.98, "RPBE": 3.21}, {"member": "Zr", "note": "In our r²SCAN single points the ω phase lies about 15 meV an atom below hcp, so an ω-like core would be favoured. Few or none of the search's random starts led straight to this form, so a lower one may well exist. With all its atoms free, the cleaved cell's thin grains or its second boundary changed, and r²SCAN's work of separation was 2.60 J/m². So the half of it around that boundary was held, which can leave the work a few per cent high. The grains are distorted even in their middles (an atom's neighbours lie up to 0.21 Å from their places), so the two boundaries interact. ", "r²SCAN": 3.25, "PBEsol": 3.41, "RPBE": 2.81}]}, {"quantity": "the excess volume, in Å³/Å²", "methods_and_checks": [{"for": ["Co"], "about": "DFT at 0 K in the DFT code, on the lowest form that a search with potentials found, but for any that was set aside. The parted faces keep the boundary's repeat, with no larger reconstruction, and may keep part of the boundary. This sort missed its lab check, of clean boundaries in metals. The median of three of our higher-energy boundaries stood for a polycrystal. The energies were measured hot, and ours are at 0 K. Works of separation are unchecked."}, {"for": ["Hf", "Os", "Re", "Ru", "Ti", "Zr"], "about": "DFT at 0 K in the DFT code, on the lowest form that a search with potentials found, but for any that was set aside. r²SCAN relaxed it, and PBEsol and RPBE are single points, scaled to their own bulk volumes. The parted faces keep the boundary's repeat, with no larger reconstruction, and may keep part of the boundary. This sort missed its lab check, of clean boundaries in metals. The median of three of our higher-energy boundaries stood for a polycrystal. The energies were measured hot, and ours are at 0 K. Works of separation are unchecked."}], "members": [{"member": "Co"}, {"member": "Hf", "note": "Few or none of the search's random starts led straight to this form, so a lower one may well exist.", "r²SCAN": 0.19}, {"member": "Os", "r²SCAN": 0.32}, {"member": "Re", "r²SCAN": 0.16}, {"member": "Ru", "r²SCAN": 0.27}, {"member": "Ti", "note": "In our r²SCAN single points the ω phase lies about 15 meV an atom below hcp, so an ω-like core would be favoured. Few or none of the search's random starts led straight to this form, so a lower one may well exist. The grains are distorted even in their middles (an atom's neighbours lie up to 0.14 Å from their places), so the two boundaries interact. ", "r²SCAN": 0.14}, {"member": "Zr", "note": "In our r²SCAN single points the ω phase lies about 15 meV an atom below hcp, so an ω-like core would be favoured. Few or none of the search's random starts led straight to this form, so a lower one may well exist. With all its atoms free, the cleaved cell's thin grains or its second boundary changed, and r²SCAN's work of separation was 2.60 J/m². So the half of it around that boundary was held, which can leave the work a few per cent high. The grains are distorted even in their middles (an atom's neighbours lie up to 0.21 Å from their places), so the two boundaries interact. ", "r²SCAN": 0.15}]}]}